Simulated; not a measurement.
{"formula": "Gd6CoCl10", "space_group": "P-1", "property": "orbital make-up of the electronic states", "method": {"name": "r²SCAN+rVV10, with Löwdin's projections of the states", "program": "our DFT code", "known_error": "In our tests on 61 crystals, our DFT code and VASP agreed within 0.05 eV on a centre and 1 point on a share nine times in ten, but another choice of orbitals often changes a share by 10 to 60% of itself, and typically moves a centre by 0.1 eV, or by 0.3 for an early metal's d and 0.7 for a metal's p."}, "notes": ["Our DFT code projects the states on free atoms' orbitals, made orthogonal by Löwdin's method, and our own script averages over energy, so counts and shares are approximate.", "A shell's centre is the mean energy of the middle 80% of its filled states, over all its element's atoms, and its marks are the means around their 10% and 90% points. Its count includes its share of the bonds, so a formally empty shell has one too.", "r²SCAN puts Gd's filled 4f states about 3 eV too high, and its empty ones too low.", "Energies are from the valence-band top, and states are counted down to −12 eV, or −17 for Gd 5d and Cl 3p. A shell may have gaps between its marks, so its centre is a mean and needn't be a level. Weight in a distant band can pull a mark far out, and the centre too.", "The shares of the highest filled and the lowest empty state are means over any states that are degenerate with them. Those within 0.3 eV can differ, since a flatter band nearby can outweigh that state.", "The rest of the states lies in shells that aren't named, such as most elements' outer s, or in no orbital, as between the atoms. Most metals' empty p shells aren't projected on, so their neighbours' counts and shares take in part of that weight.", "The d shell of Gd is wide enough to take in part of the neighbours' states, so its weight in the filled states can be too high.", "These states are calculated without spin–orbit coupling, which would split Gd 4f.", "The remaining notes are on the crystal's structure and ground state.", "Without a U, the gap in r²SCAN+rVV10 of a compound with moments on an open d shell can be several times too narrow.", "r²SCAN+rVV10 can choose the wrong magnetic order, or give one to a crystal that really has none."], "structure": {"cell": {"a": 7.076, "b": 8.819, "c": 8.661, "alpha": 110.09, "beta": 107.58, "gamma": 97.09}, "sites": [["Gd", "2i", 0.021, 0.9005, 0.6974], ["Gd", "2i", 0.1368, 0.7488, 0.0515], ["Gd", "2i", 0.3799, 0.1977, 0.1541], ["Co", "1a", 0, 0, 0], ["Cl", "2i", 0.0935, 0.8308, 0.3735], ["Cl", "2i", 0.1926, 0.6392, 0.7313], ["Cl", "2i", 0.2557, 0.4576, 0.0806], ["Cl", "2i", 0.3733, 0.2831, 0.4789], ["Cl", "2i", 0.4439, 0.0783, 0.8234]], "relaxed_in": "r²SCAN+rVV10", "starting_structure": "a calculated one from the Materials Project"}, "values": {"filled_shells": {"Gd 5d": {"electrons_per_atom": 1.8, "centre_eV": -3.37, "lower_mark_eV": -6.7, "upper_mark_eV": -0.3}, "Gd 4f": {"electrons_per_atom": 7.1, "centre_eV": -6.05, "lower_mark_eV": -6.4, "upper_mark_eV": -5.7}, "Co 3d": {"electrons_per_atom": 7.7, "centre_eV": -2.28, "lower_mark_eV": -2.8, "upper_mark_eV": -1.8}, "Cl 3p": {"electrons_per_atom": 5.4, "centre_eV": -5.84, "lower_mark_eV": -6.9, "upper_mark_eV": -4.9}}, "shares_within_0.3_eV_of_the_valence_band_top_percent": {"Gd 5d": 64, "Gd 4f": 11, "Cl 3p": 5, "Co 3d": 1, "the rest": 20}, "shares_within_0.3_eV_of_the_conduction_band_bottom_percent": {"Gd 5d": 49, "Gd 4f": 28, "Cl 3p": 5, "Co 3d": 2, "the rest": 16}, "shares_of_the_highest_filled_state_percent": {"Gd 5d": 59, "Gd 4f": 15, "Cl 3p": 6, "the rest": 20}, "shares_of_the_lowest_empty_state_percent": {"Gd 5d": 49, "Gd 4f": 27, "Cl 3p": 4, "Co 3d": 2, "the rest": 18}}, "ground_state": {"method": "r²SCAN+rVV10", "program": "our DFT code", "energy_above_hull_meV_per_atom": 0, "magnetic_order": "antiferromagnetic"}, "run_times": {"this_property": ["Our DFT code, r²SCAN+rVV10 single point with density of states (34 atoms, 36 k-points, 6×6×6 k-mesh for the density of states, spin-polarised): 8.1 min on 16 vCPUs (AMD EPYC)."]}}